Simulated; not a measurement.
{"formula": "Ag2CuHF6", "space_group": "Pmn2_1", "property": "orbital make-up of the electronic states", "method": {"name": "r²SCAN+U (U = 3 eV on Cu), with Löwdin's projections of the states", "program": "our DFT code", "known_error": "In our tests on eleven compounds of Cr to Ni, VASP's U, which acts on other orbitals than our DFT code's, gave the d states 1 to 9 points more of the valence edge, in one made the lowest empty state another band's, and moved the d states' centre up by up to 0.4 eV and the anion's p down by up to 0.6 in the five where those were compared, while another choice of orbitals often changes a share by 10 to 60% of itself."}, "notes": ["Our DFT code projects the states on free atoms' orbitals, made orthogonal by Löwdin's method, and our own script averages over energy, so counts and shares are approximate.", "A shell's centre is the mean energy of the middle 80% of its filled states, over all its element's atoms, and its marks are the means around their 10% and 90% points. Its count includes its share of the bonds, so a formally empty shell has one too.", "What a shell has below the lowest energy that is counted, as in the 2s bands of N, O and F, is left out, so its count can be short.", "Energies are from the valence-band top, and states are counted down to −12 eV. A shell may have gaps between its marks, so its centre is a mean and needn't be a level. Weight in a distant band can pull a mark far out, and the centre too.", "The U lowers the filled states of the shell that it acts on and raises the empty ones, so these figures depend on its size.", "The shares of the highest filled and the lowest empty state are means over any states that are degenerate with them. Those within 0.3 eV can differ, since a flatter band nearby can outweigh that state.", "The rest of the states lies in shells that aren't named, such as most elements' outer s, or in no orbital, as between the atoms. Most metals' empty p shells aren't projected on, so their neighbours' counts and shares take in part of that weight.", "The remaining notes are on the crystal's structure and ground state.", "r²SCAN+U can choose the wrong magnetic order, or give one to a crystal that really has none.", "Where Cu is beyond divalent, the gap and the moments can be false: r²SCAN with a U gave both to LaCuO₃, whose films are paramagnetic metals (Wang et al., arXiv:2504.07369, 2025)."], "caution": "The crystal's structure or ground state is in some doubt; see the notes after the results.", "values": {"filled_shells": {"Ag 4d": {"electrons_per_atom": 9.6, "centre_eV": -1.78, "lower_mark_eV": -4.3, "upper_mark_eV": -0.6}, "Cu 3d": {"electrons_per_atom": 9.1, "centre_eV": -3.75, "lower_mark_eV": -6.0, "upper_mark_eV": -2.2}, "H 1s": {"electrons_per_atom": 0.3, "centre_eV": -7.92, "lower_mark_eV": -8.0, "upper_mark_eV": -6.1}, "F 2p": {"electrons_per_atom": 5.7, "centre_eV": -4.03, "lower_mark_eV": -6.1, "upper_mark_eV": -1.7}}, "shares_within_0.3_eV_of_the_valence_band_top_percent": {"Ag 4d": 69, "F 2p": 28, "Cu 3d": 2, "the rest": 2}, "shares_within_0.3_eV_of_the_conduction_band_bottom_percent": {"Ag 4d": 65, "F 2p": 32, "Cu 3d": 1, "the rest": 2}, "shares_of_the_highest_filled_state_percent": {"Ag 4d": 67, "F 2p": 30, "Cu 3d": 1, "the rest": 2}, "shares_of_the_lowest_empty_state_percent": {"Ag 4d": 68, "F 2p": 30, "the rest": 2}}, "structure": {"cell": {"a": 9.4, "b": 6.033, "c": 4.592}, "sites": [["Ag", "4b", 0.1985, 0.231, 0], ["Cu", "2a", 0, 0.7156, 0.0299], ["H", "2a", 0, 0.1749, 0.519], ["F", "2a", 0, 0.0806, 0.3389], ["F", "2a", 0, 0.3053, 0.763], ["F", "4b", 0.1421, 0.5592, 0.2293], ["F", "4b", 0.146, 0.8767, 0.8351]], "relaxed_in": "r²SCAN+U (U = 3 eV on Cu)", "starting_structure": "a calculated one from the Alexandria database"}, "ground_state": {"method": "r²SCAN+U", "program": "our DFT code", "energy_above_hull_meV_per_atom": 48, "magnetic_order": "ferrimagnetic"}, "notes_on_the_results": {"notes": ["The remaining notes are on the crystal's structure and ground state.", "The crystal's relaxation began in space group P2_1/c with 20 atoms in the primitive cell, and didn't keep that symmetry.", "The electrons with a U may settle in several states, and this is the lowest that a search found in this cell.", "The crystal has moments on Ag, which has no U, and in our tests on such compounds so narrow a gap in r²SCAN+U was typically a seventh of HSE06's."]}, "run_times": {"this_property": ["Our DFT code, r²SCAN+U single point with density of states (40 atoms, 63 k-points, 360-point k-mesh for the density of states, spin-polarised): 17 min on 16 vCPUs (Intel Xeon)."]}}